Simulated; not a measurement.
{"formula": "Ta2FeCo9", "space_group": "P4/mmm", "property": "magnetocrystalline anisotropy and orbital moments", "method": {"name": "r²SCAN with spin–orbit coupling, in the projected form, by second variation, summed by tetrahedra, without the spins' canting", "program": "dft", "known_error": "On 20 ferromagnetic metals in our tests, given their measured structures and orders, it had the measured easy direction for 16 and the anisotropy constant within a factor of two for 10, but another order can reverse its sign. r²SCAN has no unique form for spins that can tilt. On 60 random magnets with small cells, in the DFT code but with smearing, older PAW data and coarser k-meshes, the spin–orbit part in its multicollinear form, which we trust less, differed from the projected form's by a median of 21%, and had the other sign for 6."}, "notes": ["With so heavy an element, second variation can be a third off a self-consistent result.", "The anisotropy is for 0 K, and includes the dipolar energy. We haven't tested the orbital moments against measurements.", "An element's sites are numbered as they come in the structure.", "The remaining notes are on the crystal's structure and ground state.", "r²SCAN puts the magnetic metals Cr, Fe and Co too low in energy beside many of their compounds, so one that has been made can seem unstable, most of all where that element is among its competing phases.", "r²SCAN can give a metal moments that are too large, or that the real one lacks, and can choose the wrong order."], "structure": {"cell": {"a": 3.59, "c": 10.859}, "sites": [["Ta", "2g", 0, 0, 0.3349], ["Fe", "1a", 0, 0, 0], ["Co", "1c", 0.5, 0.5, 0], ["Co", "2e", 0, 0.5, 0.5], ["Co", "2h", 0.5, 0.5, 0.3317], ["Co", "4i", 0, 0.5, 0.1574]], "relaxed_in": "r²SCAN", "starting_structure": "a calculated one from the Alexandria database"}, "values": {"anisotropy_constant_MJ_per_m3": -0.53, "anisotropy_energy_meV_per_magnetic_atom": -0.047, "easy_plane_at_right_angles_to": "c", "direction_is_clear_of_the_k_point_error": true, "field_that_turns_it_out_of_the_plane_T": 1.3, "spin_magnetisation_T": 1.03, "orbital_moments_μB": {"spins along c": {"Ta": -0.003, "Fe": 0.058, "Co1": 0.08, "Co2": 0.023, "Co3": 0.044, "Co4": 0.075}, "spins along a": {"Ta": -0.007, "Fe": 0.051, "Co1": 0.074, "Co2": 0.019, "Co3": 0.032, "Co4": 0.071}}}, "ground_state": {"method": "r²SCAN", "program": "dft", "energy_above_hull_meV_per_atom": 64, "magnetic_order": "ferromagnetic"}, "notes_on_the_results": {"notes": ["Spin–orbit coupling is added to the collinear state by second variation. In r²SCAN the spin moments within atomic spheres are Ta −0.27, Fe 3.02, Co1 1.77, Co2 0.55, Co3 0.84, Co4 1.68 μB. The magnetic atoms are taken to be those of Fe, Co1, Co2, Co3 and Co4.", "The spins lie in the plane at right angles to c. Along c they cost 0.047 meV per magnetic atom more, so K = −0.53 MJ/m³, to within about 0.03 from the k-points and how they are summed.", "In meV per magnetic atom, the energy along a less that along c is made of −0.0294 from spin–orbit coupling in second variation with smearing, +0.0030 from removing the smearing and −0.0202 from the dipolar fields between the atoms (without a sample's shape). Half the change in each element's spin–orbit energy is Ta −0.0330, Fe +0.0078, Co +0.0283. That splits what two elements cause together equally between them, and would add up to the first part if second order were exact. Here the shares add up to +0.0031, which is far from it, so they are at best a rough guide to which element causes the anisotropy.", "Orbital moments are means over a site's atoms, projected on orthogonalised (Löwdin) atomic orbitals, in second variation, and positive where parallel to the atom's spin.", "As a magnet it has no easy axis, and so no magnetic hardness.", "The dipolar part is summed over the spin density of the run without spin–orbit coupling. It leaves out each atom's field on itself, taking an atom to be all the points that lie nearest to it.", "In its projected form, r²SCAN sees the spin density only along the direction that is being tested, so a tilt of the spins away from that direction has no exchange field. Symmetry lets the spins cant when they lie along some of these directions. The projected form leaves out the energy of that canting, which can exceed the whole anisotropy, and reverse its sign.", "By the DFT code's own check, second variation's spin–orbit part may be off even in sign, through terms of higher order in the coupling or too coarse a k-mesh.", "The finest k-mesh has 7,776 points. The directions' energies are summed on it by tetrahedra, which have no smearing but converge more slowly with the k-mesh. The density, the spin and orbital moments and the elements' shares have a Gaussian smearing of 0.1 eV. The PAW data and the cutoff, of 561 eV, are the defaults of the DFT code."]}, "run_times": {"this_property": ["r²SCAN single point (12 atoms, 288 k-points, spin-polarised): 31 s on 8 vCPUs (Intel Xeon).", "NumPy and SciPy, dipolar sum over the spin density: 6 s on 8 vCPUs (Intel Xeon).", "r²SCAN single point with force-theorem magnetic anisotropy, continued from the converged state, 2 runs (12 atoms, 288 k-points, spin-polarised): 5.3 min (2,304-point k-mesh for the non-self-consistent bands) and 8.2 min (7,776-point k-mesh for the non-self-consistent bands) on 8 vCPUs (Intel Xeon).", "Together these used 1.9 vCPU-hours."]}}